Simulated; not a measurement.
{"formula": "Ca4SbPO", "space_group": "I4mm", "property": "relaxed structure and formation energy", "method": {"name": "r²SCAN", "program": "dft", "known_error": "On compounds other than oxides and halides in our tests, it missed measured formation enthalpies by 0.06 eV per atom and volumes by 1.6% on average. Its competing phases and elements may have used any of our builds. Put on one zero, their energies agreed within 0.13 meV per atom in nine of ten, but about one magnetic run in fifty ended in another state."}, "notes": ["A learned potential took the relaxation's first steps, and DFT finished it. No distortion of lower symmetry was looked for, except any that an order of spins or orbitals brings, so the crystal may be unstable against one.", "The values with spin–orbit coupling rest on a further run, with no atom moved. All the others leave it out.", "The hull is built from a list of measured and predicted phases of these elements, in the same method. Most of those were relaxed by a learned potential and then loosely by DFT, which in a few left the potential's cell as it was.", "A label such as Ca1 counts that element's sites, in the structure's order.", "The formation energy is relative to fcc Ca, rhombohedral Sb, black P (measured enthalpies usually start from red P or else from white P, which lies higher) and O₂ molecules.", "Our list of phases has no other structure of this formula, so none was compared.", "The gap in r²SCAN is typically 20 to 30% too narrow, by our tests.", "With spin–orbit coupling a gap in r²SCAN is usually too narrow, so it needn't be nearer the real one than the gap without."], "structure": {"cell": {"a": 4.565, "c": 16.026}, "sites": [["Ca", "2a", 0, 0, 0], ["Ca", "2a", 0, 0, 0.3506], ["Ca", "4b", 0, 0.5, 0.1572], ["Sb", "2a", 0, 0, 0.8033], ["P", "2a", 0, 0, 0.5309], ["O", "2a", 0, 0, 0.1444]], "relaxed_in": "r²SCAN", "before_relaxation": {"source": "a calculated one from the Open Quantum Materials Database", "space_group": "I4mm", "cell": {"a": 4.576, "c": 16.021}, "sites": [["Ca", "2a", 0, 0, 0], ["Ca", "2a", 0, 0, 0.3511], ["Ca", "4b", 0, 0.5, 0.1576], ["Sb", "2a", 0, 0, 0.8041], ["P", "2a", 0, 0, 0.5311], ["O", "2a", 0, 0, 0.145]]}}, "values": {"formation_energy_eV_per_atom": -1.879, "energy_above_hull_meV_per_atom": 5, "cohesive_energy_eV_per_atom": 4.32, "band_gap_eV": 1.52, "gap_is_direct": false, "least_direct_gap_eV": 1.68, "density_g_per_cm3": 3.27, "volume_Å3_per_atom": 23.86, "magnetic_order": "none", "formation_energy_with_spin_orbit_eV_per_atom": -1.878, "band_gap_with_spin_orbit_eV": 1.39, "least_direct_gap_with_spin_orbit_eV": 1.54, "dimensions_of_bonding": 3, "is_polar": true, "nearest_neighbours_Å": {"Ca–O": 2.29, "Ca–P": 2.89, "Ca–Sb": 3.15}, "neighbours": {"Ca1": "1 O at 2.31 Å, 1 Sb at 3.15 Å and 4 P at 3.27 Å", "Ca2": "1 P at 2.89 Å, 1 O at 3.30 Å and 4 Sb at 3.32 Å", "Ca3": "2 O at 2.29 Å (170° apart), 2 P at 3.05 Å, 4 Ca at 3.23 Å and 2 Sb at 3.27 Å", "Sb": "9 Ca (1 at 3.15, 4 at 3.27 and 4 at 3.32 Å)", "P": "9 Ca (1 at 2.89, 4 at 3.05 and 4 at 3.27 Å)", "O": "6 Ca (4 at 2.29, 1 at 2.31 and 1 at 3.30 Å) [OCa₅ square pyramid]"}, "lowest_mixture_of_other_formulas": [{"formula": "Ca4P2O", "space_group": "I4/mmm", "share_of_atoms": 0.5, "formation_energy_eV_per_atom": -1.907, "structure_is_from": "the Materials Project"}, {"formula": "Ca4Sb2O", "space_group": "I4/mmm", "share_of_atoms": 0.5, "formation_energy_eV_per_atom": -1.861, "structure_is_from": "the Materials Project"}], "energy_above_that_mixture_meV_per_atom": 5}, "notes_on_the_results": {"notes": ["Through its 4 P and 1 O, Ca1 shares faces with 4 Ca, edges with 4 Ca, and corners with 17 Ca (Ca–P/O–Ca 81 to 180°). Through its 1 P and 1 O, Ca2 shares corners with 13 Ca (Ca–O/P–Ca 81 to 180°). Through its 2 P and 2 O, Ca3 shares faces with 2 Ca, edges with 4 Ca, and corners with 12 Ca (Ca–O/P–Ca 85 to 170°). That count leaves out Sb.", "No moments survive from a start with parallel spins.", "The band gap is indirect, from Γ to the zone-boundary point k = (0, 0, 1). The least direct gap lies at the zone-boundary point k = (0, 0, 1). Here k is in the reciprocal axes of the conventional cell."]}, "run_times": {"relaxation_and_ground_state": ["The learned potential PET-MAD, first guess at the structure, which DFT may not use (7 atoms): 11 s on 4 vCPUs (AMD EPYC).", "r²SCAN single point, 3 runs (7 atoms): from 8 s (36 k-points) to 11 s (243 k-points) on 4 vCPUs (AMD EPYC), summing to 30 s.", "r²SCAN relaxation (7 atoms, 75 k-points, 4 steps): 9 s on 4 vCPUs (AMD EPYC).", "r²SCAN single point with band energies, 4 runs (7 atoms, 75 k-points): from 7 s (bands at 6 k-points) to 14 s (bands at 55 k-points) on 4 vCPUs (AMD EPYC), summing to 39 s.", "r²SCAN+SOC single point with band energies (7 atoms, 36 k-points, bands at 8 k-points): 15 s on 4 vCPUs (AMD EPYC).", "r²SCAN+SOC single point with band energies (7 atoms, 36 k-points, with a search for the band edges over many further k-points): 8 s on 16 vCPUs (AMD EPYC).", "Together these used 9.1 vCPU-minutes."]}}